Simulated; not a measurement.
{"formula": "Sr2Ta2O7", "space_group": "Cmcm", "property": "band gap under pressure", "method": {"name": "r²SCAN, from cells of slightly less and more volume with the shape and atoms relaxed, at 0 K", "program": "dft", "known_error": "In our tests of r²SCAN on nine mostly stiff crystals without moments, the gap's dE/d ln V was on average 1.0 eV from the measured one and its dE/dP 7 meV per GPa, though a soft crystal's error per GPa can be many times that."}, "notes": ["The slopes leave out spin–orbit coupling, which can change them.", "The remaining notes are on the crystal's structure and ground state.", "In a wide-gap oxide of Ti, V, Nb, Ta, Mo or W, the gap in r²SCAN is typically 0 to 15% below the measured edge of absorption, by our tests."], "caution": "Some of these results are doubtful; see the notes after them.", "structure": {"cell": {"a": 3.958, "b": 27.316, "c": 5.702}, "sites": [["Sr", "4c", 0, 0.2865, 0.25], ["Sr", "4c", 0, 0.5533, 0.25], ["Ta", "4c", 0, 0.1597, 0.25], ["Ta", "4c", 0, 0.945, 0.25], ["O", "4a", 0, 0, 0], ["O", "4c", 0, 0.453, 0.25], ["O", "4c", 0, 0.6493, 0.25], ["O", "8f", 0, 0.0992, 0.008], ["O", "8f", 0, 0.2063, 0.0119]], "relaxed_in": "r²SCAN", "starting_structure": "a calculated one from the Materials Project"}, "values": {"gap_slope_with_pressure_meV_per_GPa": null, "gap_slope_with_log_volume_eV": null, "least_direct_gap_slope_with_log_volume_eV": null, "hydrostatic_bulk_modulus_GPa": 134}, "ground_state": {"method": "r²SCAN", "program": "dft", "energy_above_hull_meV_per_atom": 0, "band_gap_eV": 3.48, "band_gap_with_spin_orbit_eV": 3.43, "magnetic_order": "none"}, "notes_on_the_results": {"notes": ["With 2% less and more volume (steps of 0.02 in ln V), and the shape and atoms relaxed, the pressure changes by +2.73 and −2.62 GPa, which is a bulk modulus of 134 GPa. Each 1% of volume changes a by 0.17%, b by 0.52% and c by 0.31%.", "The r²SCAN gap changes by +4 meV when squeezed and by −17 meV when stretched. Those make no single slope. The squeezed side alone gives a dE/d ln V of −0.20 eV and the stretched side −0.86, and neither counts as a result.", "The least direct gap changes by +4 meV when squeezed and by −17 meV when stretched. Those make no single slope. The squeezed side alone gives a dE/d ln V of −0.20 eV and the stretched side −0.86, and neither counts as a result."]}, "run_times": {"this_property": ["r²SCAN relaxation in a fixed cell, 6 runs (22 atoms, 160 k-points): from 30 s (3 steps) to 98 s (8 steps) on 16 vCPUs, summing to 7.1 min.", "r²SCAN single point with band energies, 3 runs (22 atoms, 40 k-points, bands at 33 k-points): 11 to 15 s each on 16 vCPUs, summing to 37 s.", "Together these used 2.0 vCPU-hours."]}}